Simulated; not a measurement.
{"formula": "Zn2MoO4(SeO3)", "space_group": "P2_1", "property": "relaxed structure and ground state", "method": {"name": "RPBE", "program": "dft", "in_general": "The crystal is relaxed with density functional theory in a plane-wave PAW code, using RPBE, a GGA functional, with spin. DFT starts from a learned potential's guess (PET-MAD or PET-OMat) where that lies near the starting structure, and from the starting structure too where the guess goes far. A few collinear magnetic orders are tried wherever a moment survives, and the relaxation keeps the starting symmetry unless such an order lowers it. All this is at 0 K, for perfectly ordered crystals, without zero-point energy, spin–orbit coupling, a Hubbard U or long-range dispersion forces."}, "structure": {"cell": {"a": 5.455, "b": 9.579, "c": 7.977, "beta": 86.24}, "sites": [["Zn", "2a", 0.1434, 0, 0.3389], ["Zn", "2a", 0.3784, 0.1893, 0.9669], ["Mo", "2a", 0.3984, 0.6631, 0.4592], ["Se", "2a", 0.1153, 0.8865, 0.9483], ["O", "2a", 0.094, 0.3088, 0.911], ["O", "2a", 0.3503, 0.7706, 0.9164], ["O", "2a", 0.1777, 0.5438, 0.5505], ["O", "2a", 0.2767, 0.835, 0.4511], ["O", "2a", 0.2285, 1.0145, 0.0893], ["O", "2a", 0.3402, 0.1612, 0.4187], ["O", "2a", 0.5105, 0.1088, 0.7498]], "relaxed_in": "RPBE", "starting_structure": "a measured one from the Crystallography Open Database", "before_relaxation": {"space_group": "P2_1", "cell": {"a": 5.181, "b": 8.324, "c": 7.154, "beta": 98.41}, "sites": [["Zn", "2a", 0.0326, 0, 0.2727], ["Zn", "2a", 0.4387, 0.1808, 0.9939], ["Mo", "2a", 0.4259, 0.6681, 0.4849], ["Se", "2a", 0.0429, 0.8792, 0.8822], ["O", "2a", 0.1622, 0.3446, 0.9532], ["O", "2a", 0.2018, 0.6987, 0.8757], ["O", "2a", 0.2207, 0.5145, 0.5447], ["O", "2a", 0.2507, 0.8475, 0.4551], ["O", "2a", 0.2667, 0.9731, 0.0444], ["O", "2a", 0.304, 0.1872, 0.3297], ["O", "2a", 0.4735, 0.1173, 0.7305]]}}, "values": {"volume_Å3_per_atom": 18.91, "density_g_per_cm3": 3.33, "formation_energy_eV_per_atom": -1.405, "band_gap_eV": 3.81, "least_direct_gap_eV": 3.82, "magnetic_order": "none"}, "measured": ["The calculation began from the structure of COD 4325286 (Nguyen et al., Inorganic Chemistry, 2011, doi:10.1021/ic200511q)."], "notes_on_the_results": {"notes": ["Relaxed Zn₂MoO₄(SeO₃): space group P2_1, 22 atoms in the primitive cell, 18.91 Å³ per atom, 3.33 g/cm³", "Neighbours: Zn1 and Zn2 have 4 O at 1.95 to 2.08 Å [ZnO₄, with angles of 100 to 125°]. Mo has 4 O (3 at 1.78 and 1 at 1.79 Å) [MoO₄ tetrahedron]. Se has 3 O (1 at 1.70, 1 at 1.72 and 1 at 1.80 Å) [SeO₃ trigonal pyramid]. O1 and O2 have 1 Se at 1.70 to 1.72 Å and 1 Zn at 1.96 to 2.00 Å (Se–O–Zn 126 to 141°). O3, O4, O6 and O7 have 1 Mo at 1.78 to 1.79 Å and 1 Zn at 1.95 to 2.01 Å (Mo–O–Zn 130 to 155°). O5 has 1 Se at 1.80 Å and 2 Zn at 2.02 and 2.08 Å. The shortest Zn–Mo distance is 3.44 Å and Zn–Zn 3.64 Å.", "DFT ends in this structure from a learned potential's guess, which lay near the starting structure.", "Formation energy: −1.405 eV per atom, from hcp Zn (space group P6_3/mmc), bcc Mo (space group Im-3m), trigonal Se (space group P3_121) and O₂ molecules.", "Magnetism: no moments survive from a start with parallel spins.", "Band gap (RPBE): 3.81 eV, indirect, from Γ to a point near k = (0.12, 0, 0.03). At their nearest, the two edges' k-points lie 0.14 Å⁻¹ apart. The least direct gap is 3.82 eV, at Γ. Here k is in the reciprocal axes of the conventional cell."]}, "run_times": {"this_calculation": ["The learned potential PET-MAD, first guess at the structure, which DFT may not use (22 atoms): 18 s on 4 vCPUs (AMD EPYC).", "RPBE single point, 2 runs (22 atoms): 27 s (36 k-points, spin-polarised) and 43 s (96 k-points) on 4 vCPUs (AMD EPYC).", "RPBE relaxation, 2 runs (22 atoms): 5 s (24 k-points, 2 steps) and 18 s (36 k-points, 11 steps) on 16 vCPUs (AMD EPYC).", "RPBE single point with band energies (22 atoms, 24 k-points, bands at 77 k-points): 27 s on 16 vCPUs (Intel Xeon).", "RPBE single point with band energies (22 atoms, 24 k-points, bands at 15 k-points): 23 s on 4 vCPUs (AMD EPYC).", "Together these used 21 vCPU-minutes."]}}